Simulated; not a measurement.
{"property": "capture of carriers at a defect's level", "host": "β-Si₃N₄", "formula": "Si3N4", "space_group": "P6_3/m", "defect": "Sb on a site of N", "symbol": "Sb_N", "level": "(-1/-2)", "lies_on": "site 2 of N's 2 kinds (3 Si at a mean 1.74 Å in the crystal)", "series": ["Capture at the levels of Sb_N in β-Si₃N₄", "Capture at the (-1/-2) level of Sb_N in β-Si₃N₄, alone and with a neighbouring defect", "Capture at the (-1/-2) level of defects on a site of N in β-Si₃N₄", "Capture at the (-1/-2) level of Sb on an anion's site, in several hosts"], "method": "Every value is calculated by DFT, and not measured, in our plane-wave PAW DFT code. Each is under its method's name: the screened hybrid HSE06; DD-r²SCAN, which is r²SCAN with a share of 1/ε∞ = 0.248 of unscreened exact exchange; the middle-range hybrid HISS; or plain r²SCAN, whose gap is too narrow. The cell has 168 sites, on r²SCAN's lattice, with one mean-value k-point and smooth cutoffs centred on 480 eV (HSE06 and HISS) and 510 eV (DD-r²SCAN and r²SCAN). Each charge's start came from a search of many sites, shapes and spins in r²SCAN and HSE06. HSE06 relaxed those starts. To find two states that a downhill path joins, one charge's structure is then given the other charge and relaxed. Each method relaxed both states at those spins, and followed each along the line through the minima, with closed shells kept unpolarised. Lower electronic states were searched for at both minima's structures, and not at the other points. The points take a looser SCF tolerance than the default, which moved a test's energy by under 0.2 meV. Where the carrier leaves its orbital on the defect, the difference of the two curves is extended as a straight line. Levels have Kumagai and Oba's correction (Phys. Rev. B 89, 195205), and count from that method's own band edges. The ions beyond the cell are added, as a second vibration that a point charge displaces, to the relaxation energies, Huang–Rhys factors, light, barriers and cross-sections. Cross-sections follow Alkauskas, Yan and Van de Walle (Phys. Rev. B 90, 075202), on each method's anharmonic curves. All take HSE06's electron–phonon coupling with the bands within 26 meV of the edge, uncorrected for the cell's charge, and a point charge's Sommerfeld factor at HSE06's harmonic mean mass. That analysis is by our own code. There is no spin–orbit coupling, dispersion term, vibrational entropy or narrowing of the gap by vibrations.", "lab_check": {"result": "This kind missed most of the marks that were set before it was compared with measurements. Only its levels passed. The figures are HSE06's, mostly for Si, Ge and GaN, and no gate oxide or silicon nitride was checked.", "levels": "Passed in HSE06 and DD-r²SCAN, and missed in the other two. 55 of 57 were found, and missed by 0.13 eV on average (10% of the gap), and by up to 0.67. DD-r²SCAN's missed by 0.13, HISS's by 0.18 and r²SCAN's by 0.28. Differences within a host missed by 0.14 eV, which is 90% of their mean size, though those over 0.2 eV had the right sign in 93% of pairs. The only three in oxides (Ga₂O₃ and ZnO) were all about 0.4 eV too shallow (34 to 71% of their depth). HSE06's gaps of GaN and AlN are 8% too narrow, and the other hybrids' 5 to 16% too wide. Oxides' gaps may be further off.", "relaxation_energies": "Missed. 20 were too large by 0.17 eV on average (53% of the measured mean), as an offset and not a factor, and the other hybrids' were larger still. In GaN about 0.07 eV of that comes from how the measured ones are defined. Changes within a host were good to 28%, and those over 0.1 eV had the right sign in 96% of pairs. Ten phonon energies were 37% too low, largely as they leave out the ions beyond the cell.", "light": "Missed. All 16 energies were too low, by 0.45 eV on average (17%; DD-r²SCAN's missed by 12% and HISS's by 11%) and by up to 1.3 in ZnO, though changes over 0.2 eV within a host all had the right sign. Ten widths in GaN were within 11% on average, but their order was unreliable.", "cross_sections": "Missed badly. 30 of 44 got a value. The 16 that release under three times their relaxation energy were off by a median factor of 10, and by up to 10⁵. The other 14 were off by a median factor of about 6,000, and by up to 10¹⁰ or more, nearly all too low, as were all 7 at attractive centres.", "barriers": "Missed. The cross-sections' own had a value for only 11, which missed by 0.02 eV on average, or as much as their size. Of the 16 classical barriers on the curves, 8 were under 0.1 eV, and the rest were 0.12 to 2.3 eV. So a high barrier or a small cross-section here doesn't show that the real capture is slow."}, "known_error": "A random sample, of 69 levels of 25 defects, was repeated in HSE06 in a cell about twice as large, at one k-point. In gaps over 2 eV the levels moved by 0.3% of the gap on average, the relaxation energies by 1.5% of their mean and the barriers by 5% of theirs. In narrower gaps those were 1.3%, 7% and 27%, the last mostly in a few cases. Cross-sections typically moved under twofold, but at worst by over 10⁵ (in Ge). By the later, fuller set of those repeats, about one in nine distances between the minima, and one in seven Huang–Rhys factors, moved by 10% or more. Searching 26 crossings in all coordinates changed their barriers by about 20% of their mean, and lowered 5 by over 0.1 eV. In a small cell, VASP's HSE06 repeated 172 sums of the two relaxation energies to 0.3% of their mean in the wider gaps, and to 0.5% in the narrower. In one more it ended in another electronic state, and was 55% higher. A barrier that rests on an extended curve is rough. Searching 47 defects again, with three times the random moves, found a state that was over 0.1 eV lower at 5 of their 154 stable charges (3%), all in oxides.", "definitions": "Q is the mass-weighted distance along the straight line from the higher charge's minimum (x = 0) to the lower's (x = 1). A charge's relaxation energy is its energy at the other's structure above its own minimum. Its phonon energy is from the cell's curvature along Q about that minimum, and its Huang–Rhys factor counts the phonons in its relaxation. A barrier on the curves is the least classical energy at which the two states meet, with the carrier at its band's edge. Tunnelling or a crossing off the line can make a real activation energy far lower, and a repulsive centre's field adds to it. Marcus's is (released − λ)²/4λ, for the mean relaxation energy λ, where the two are within twofold. A capture is inverted if it releases more than the final charge's relaxation energy. Light's energies are vertical ones, between the level and that band's edge. They're given where they lie in the gap and both charges keep the carrier on the defect, and don't show that it glows. A width is at half height, for a Gaussian. It takes one vibration along the line for all those in the cell, and so is narrower than they would give wherever soft and stiff ones both take part. A cross-section is for direct capture by many phonons alone, into one final structure, and is the coefficient over √(3kT/m), with the density-of-states mass. It leaves out capture through excited or hydrogen-like states, other vibrations, Auger capture and light, so a real one can be far larger. The carrier is taken to be in its band, though many oxides trap holes by themselves. A host's atom between the sites, with an empty site beside it, has sometimes just swung aside by about 1 Å, with its bonds whole. A small v is a vacancy.", "notes_with_values_in_HSE06_unless_they_name_another_method": ["Some of these results are doubtful; see the notes after them."], "band_gap_eV": {"HSE06": 5.77, "DD-r²SCAN": 6.95, "HISS": 6.62, "r²SCAN": 4.99}, "level_above_valence_band_eV": {"HSE06": 4.55, "DD-r²SCAN": 5.27, "HISS": 5.23, "r²SCAN": 4.0}, "distance_between_the_minima_u½Å": {"HSE06": 1.99, "DD-r²SCAN": 1.96, "HISS": 2.01, "r²SCAN": 1.98}, "longest_move_of_an_atom_Å": {"HSE06": 0.18, "DD-r²SCAN": 0.18, "HISS": 0.19, "r²SCAN": 0.18}, "part_of_each_relaxation_energy_from_ions_beyond_the_cell_eV": 0.21, "states": [{"charge": -1, "net_spin_μB": 1, "structure_in_HSE06": "A 3-fold site of N is empty, 1.25 Å from the Sb.", "relaxation_energy_eV": {"HSE06": 1.6, "DD-r²SCAN": 1.7, "HISS": 1.75, "r²SCAN": 1.59}, "phonon_energy_meV": {"HSE06": 51, "DD-r²SCAN": 53, "HISS": 53, "r²SCAN": 51}, "Huang_Rhys_factor": {"HSE06": 29.0, "DD-r²SCAN": 30.0, "HISS": 31.0, "r²SCAN": 29.0}}, {"charge": -2, "net_spin_μB": 0, "structure_in_HSE06": "One Sb lies between the sites, with 4 Si at 2.37 to 2.94 Å and 4 N at 2.88 to 2.94 Å. A 3-fold site of N is empty, 1.26 Å from the Sb. Of the host's other atoms, these have drawn together: Si–Si from 3.05 to 2.43 Å and Si–Si from 3.05 to 2.42 Å.", "relaxation_energy_eV": {"HSE06": 1.4, "DD-r²SCAN": 1.49, "HISS": 1.53, "r²SCAN": 1.35}, "phonon_energy_meV": {"HSE06": 59, "DD-r²SCAN": 61, "HISS": 61, "r²SCAN": 59}, "Huang_Rhys_factor": {"HSE06": 22.0, "DD-r²SCAN": 23.0, "HISS": 23.0, "r²SCAN": 21.0}}], "electron_capture": {"reaction": "Sb_N(-1) + e⁻ → Sb_N(-2)", "centre": "repulsive", "energy_released_eV": {"HSE06": 1.22, "DD-r²SCAN": 1.68, "HISS": 1.4, "r²SCAN": 0.99}, "barrier_on_the_curves_eV": {"HSE06": 0.01, "DD-r²SCAN": 0.01, "HISS": 0.0, "r²SCAN": 0.03}, "Marcus's_barrier_eV": {"HSE06": 0.01, "DD-r²SCAN": 0.0, "HISS": 0.01, "r²SCAN": 0.04}, "emitted_light_eV": {"DD-r²SCAN": 0.19}, "absorbed_light_that_frees_the_carrier_eV": {"HSE06": 2.81, "DD-r²SCAN": 3.38, "HISS": 3.14, "r²SCAN": 2.58}, "direct_multiphonon_cross_section_at_300_K_cm²": {"HSE06": 9.9e-17, "DD-r²SCAN": 1.1e-16, "HISS": 1.1e-16, "r²SCAN": 4.5e-17}, "its_range_among_the_hybrids_in_decades": 0.0, "in_HSE06": {"coupling_eV_per_u½Å": 0.1, "coupling_taken_at": "Sb_N(-2)", "Sommerfeld_factor_at_300_K": 0.0019, "coefficient_at_300_K_cm³_per_s": 1.4e-09, "cross_section_cm²": {"150 K": 1.6e-17, "450 K": 2.1e-16}, "its_activation_energy_near_300_K_eV": 0.05}}, "hole_capture": {"reaction": "Sb_N(-2) + h⁺ → Sb_N(-1)", "centre": "attractive", "energy_released_eV": {"HSE06": 4.55, "DD-r²SCAN": 5.27, "HISS": 5.23, "r²SCAN": 4.0}, "barrier_rests_on_an_extended_curve_in": "HSE06, DD-r²SCAN, HISS and r²SCAN", "barrier_on_the_curves_eV": {"HSE06": "1.7 to over 2.5, by where the extension begins", "DD-r²SCAN": "over 2.5"}, "Marcus's_barrier_eV": {"HSE06": 1.55, "DD-r²SCAN": 2.12, "HISS": 1.97, "r²SCAN": 1.09}, "emitted_light_eV": {"HSE06": 2.96, "DD-r²SCAN": 3.57, "HISS": 3.48, "r²SCAN": 2.41}, "its_width_at_0_K_eV": {"HSE06": 0.76, "DD-r²SCAN": 0.8, "HISS": 0.8, "r²SCAN": 0.75}, "absorbed_light_that_frees_the_carrier_eV": {"DD-r²SCAN": 6.76}, "doubts_on_the_cross_section": "An attractive centre often captures much faster through its hydrogen-like states.", "direct_multiphonon_cross_section_at_300_K_cm²": {"DD-r²SCAN": "under 1e-24", "HISS": "under 1e-24", "r²SCAN": 2.3e-21}, "in_HSE06": {"coupling_eV_per_u½Å": 0.015, "coupling_taken_at": "Sb_N(-1)", "Sommerfeld_factor_at_300_K": 41.0}}, "agreement_between_methods": {"the_level_lies": {"in the gap's upper half": "HSE06, DD-r²SCAN, HISS and r²SCAN"}, "the_lower_barrier_on_the_curves_is": {"the electron's": "DD-r²SCAN, HISS and r²SCAN"}, "the_electron's_capture_is": {"not inverted": "HSE06, HISS and r²SCAN", "inverted": "DD-r²SCAN"}, "the_hole's_capture_is": {"inverted": "HSE06, DD-r²SCAN, HISS and r²SCAN"}, "range_of_λ_among_the_hybrids_as_percent_of_its_mean": 9}, "atoms_in_HSE06": {"orbital_that_takes_the_carrier": "By Löwdin's projections at x = 0.5 and one k-point, which can make like atoms differ, it has 31% on Si3 (mostly p), 10% on Si4 (mostly p), 9% on Si5 (mostly p), 9% on N2 (mostly p), 9% on N1 (mostly p) and 6% on N4 (mostly p), and 4% on the half of the atoms that is furthest from the defect.", "bonds_and_near_distances_that_change_most_Å_from_-1_to_-2": ["Si4–Si3 2.678 → 2.420", "Si5–Si3 2.686 → 2.429", "Si4–N5 1.774 → 1.886", "N6–Si5 1.773 → 1.884", "Si3–N3 1.758 → 1.820", "Si6–N4 1.730 → 1.690"], "columns": "atom | place at x = 0, in Å from the defect's middle | move to x = 1, in Å | moments at x = 0 and 1, in μB | Bader charges likewise", "nearest_atoms": ["Sb1 | -0.42 -0.46 0.00 | -0.02 0.00 0.00 | 0.02 0.00 | -0.55 -0.55", "Si1 | 1.29 -0.07 -1.61 | -0.01 0.00 0.00 | 0.00 0.00 | 2.40 2.38", "Si2 | 1.29 -0.07 1.61 | -0.01 0.00 0.00 | 0.00 0.00 | 2.40 2.38", "Si3 | -1.90 1.39 0.00 | -0.11 -0.06 0.00 | 0.28 0.00 | 2.45 1.83", "N1 | -2.23 0.90 1.74 | 0.03 0.05 0.05 | 0.10 0.00 | -2.42 -2.40", "N2 | -2.23 0.90 -1.74 | 0.02 0.05 -0.05 | 0.10 0.00 | -2.42 -2.40", "N3 | -1.08 2.94 -0.01 | -0.02 -0.04 0.00 | 0.00 0.00 | -2.40 -2.39", "N4 | -3.41 -1.31 0.00 | -0.09 -0.12 0.00 | 0.06 0.00 | -2.42 -2.40", "Si4 | -3.42 -0.29 -1.44 | 0.06 0.07 0.15 | 0.09 0.00 | 3.15 3.05", "Si5 | -3.43 -0.29 1.44 | 0.06 0.07 -0.15 | 0.09 0.00 | 3.15 3.06", "Si6 | -3.17 -3.03 0.00 | -0.03 -0.07 0.00 | 0.02 0.00 | 3.18 3.18", "N5 | -3.36 -1.30 -2.89 | 0.03 0.03 0.05 | 0.00 0.00 | -2.39 -2.37", "N6 | -3.37 -1.30 2.90 | 0.02 0.03 -0.05 | 0.00 0.00 | -2.39 -2.37"]}, "curves_in_HSE06": {"columns": "x | Q in u½Å | the cell's energy in eV above its own minimum, of Sb_N(-1) | of Sb_N(-2). Brackets mark a point that the curve leaves out, as one charge's electrons are changing their state there or before it, and a dash one that wasn't obtained.", "points": ["-1.60 | -3.18 | 2.620 | –", "-1.15 | -2.29 | 1.389 | (3.351)", "-0.73 | -1.44 | 0.578 | (2.538)", "-0.33 | -0.65 | 0.126 | 1.826", "0.00 | 0.00 | 0.000 | 1.199", "0.25 | 0.50 | 0.079 | 0.743", "0.50 | 0.99 | 0.328 | 0.360", "0.75 | 1.49 | 0.761 | 0.097", "1.00 | 1.99 | 1.390 | 0.000", "1.31 | 2.59 | (2.387) | 0.167", "1.57 | 3.12 | (3.104) | 0.621", "1.84 | 3.66 | – | 1.420", "2.11 | 4.19 | – | 2.622"]}, "host_crystal": {"primitive_cell_Å": ["0.0000 0.0000 -2.9061", "3.8027 -6.5865 0.0000", "-7.6055 0.0000 0.0000"], "supercell_matrix": [[0, 2, 1], [0, 1, -1], [-4, -1, 0]], "nearest_image_Å": 13.2, "means_over_directions_in_r²SCAN": {"optical_permittivity": 4.02, "static_permittivity": 7.75, "mean_longitudinal_optical_phonon_meV": 130}, "masses_of_one_band_and_valley_in_HSE06": {"electron": {"density_of_states": 0.71, "harmonic_mean": 0.47}, "hole": {"density_of_states": 1.0, "harmonic_mean": 0.96}}}, "notes_on_the_results": {"notes_with_values_in_HSE06_unless_they_name_another_method": ["In Sb_N(-1), Sb has left its site.", "Sb_N(-1) is never the lowest charge (a negative U), by at least 0.20 eV: 0 and -2 are equal at 4.71 eV from the valence band's edge.", "This Sb_N(-2) lies 0.04 eV above the lowest that was found at that charge. The level between the two charges' lowest states is at 4.51 eV from the valence band's edge.", "In Sb_N(-2), Sb has left its site.", "In HSE06 the range of the hole's barrier includes an extension from a point at which two orbitals seem to mix, which tends to be too high."]}, "run_times": ["HSE06 relaxation and search for lower electronic states in our DFT code, 3 runs (168 atoms): 19 to 23 s each on one H200.", "HSE06 in our DFT code: both charges' relaxations, the points of both curves, and the searches for lower electronic states (168 atoms): 130 s on one H200.", "HSE06 relaxation of the perfect supercell, and band edges in the primitive cell, in our DFT code (168 atoms): 27 s on one H200.", "HSE06 electron–phonon couplings with the band edges in our DFT code (168 atoms): 81 s on one H200.", "DD-r²SCAN in our DFT code: both charges' relaxations, the points of both curves, and the searches for lower electronic states (168 atoms): 182 s on one H200.", "DD-r²SCAN relaxation of the perfect supercell, and band edges in the primitive cell, in our DFT code (168 atoms): 17 s on one H200.", "HISS in our DFT code: both charges' relaxations, the points of both curves, and the searches for lower electronic states (168 atoms): 156 s on one H200.", "HISS relaxation of the perfect supercell, and band edges in the primitive cell, in our DFT code (168 atoms): 37 s on one H200.", "r²SCAN in our DFT code: both charges' relaxations, the points of both curves, and the searches for lower electronic states (168 atoms): 359 s on 32 vCPUs (AMD EPYC).", "r²SCAN relaxation of the perfect supercell, and band edges in the primitive cell, in our DFT code (168 atoms): 12 s on 32 vCPUs (AMD EPYC)."]}